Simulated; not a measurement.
{"material": "amorphous SiO₂/largely crystalline HfO₂ with an oxide layer of 75% In and 25% V", "family": "dipole layers between amorphous silica and largely crystalline hafnia", "design": {"dopant": "In", "codopant": "V", "share": 25}, "added_cations_1e14_per_cm2": {"In": 5.44, "V": 1.81}, "method": "Learned potentials made this structure. NEP89 quenched the two films, and PET-MAD relaxed them, and then, with every mass set to 25 u, melted the middle of the stack at 5000 K, held it at 3200 K for 4.5 ps, cooled it to 1400 K in 9 ps and then to 100 K, and relaxed it. r²SCAN at 500 eV (PAW, Γ point, dipole correction) then relaxed it for up to 12 steps, towards 0.12 eV/Å. Atoms tagged 0 stayed where the potentials put them, and those tagged 2 moved as one body. The undoped stacks' and crystalline oxides' values were calculated beforehand in the DFT code, with the same PAW files. A threshold shift is the vacuum step of a blank, which is the same stack with a layer of HfO₂, less this stack's.", "check_against_measurements": "This method missed its check: for six elements, differences between mean shifts were 0.32 V off, where 0.25 was allowed and predicting no change gives 0.44. That supports a large change's direction, and not its size. The other quantities are unchecked. No measured shift was compared for In. No measured shift was compared for V.", "limits": "There is no silicon channel, gate metal or fixed charge, and the layer was put at the interface by hand. The potentials have no explicit long-range electrostatics. PET-MAD's energies favour large dipoles more than r²SCAN's do, so it probably exaggerates differences between layers. The slab's free faces can set its gap. The melt's height is fixed by an assumed volume for each oxide, which the added thickness mostly repeats.", "note": "This is one small glass. Its step scatters from glass to glass by 0.6 to 1.2 V, depending on the layer, so only the mean of many is a prediction. A state's shares are as the DFT code divides it among the atoms, and another division would give other shares.", "zero_of_the_shifts": "The blank only adds HfO₂ to HfO₂, which should shift nothing, yet its vacuum step lies 0.26 ± 0.05 V from that of the stack with no layer, for an unknown cause. So the zero of these shifts is unsure by about that much, and those from the blank were mostly more negative than the measured ones. This layer's mean shift is negative from the blank and positive from the stack with no layer, so the calculation doesn't show which way it moves a threshold.", "threshold_shift_of_all_cells_V": {"mean": -0.093, "standard_error": 0.066, "cells": 123, "mean_from_the_stack_with_no_layer": 0.174}, "r2SCAN": {"vacuum_step_hafnia_less_silica_eV": -2.052, "slab_gap_eV": 2.279, "highest_filled_state_shares": {"O": 0.95, "Si": 0.0, "Hf": 0.0, "In": 0.04, "V": 0.0}, "lowest_empty_state_shares": {"O": 0.31, "Si": 0.01, "Hf": 0.01, "In": 0.23, "V": 0.43}, "threshold_shift_V": 0.664, "largest_force_left_eV_per_angstrom": 0.101, "dopants": {"In": {"effective_coordination_number": 4.53, "oxygen_bond_angstrom": 2.108, "share_of_its_oxygens_on_Si": 0.26, "share_of_its_oxygens_on_Hf": 0.67}, "V": {"effective_coordination_number": 3.39, "oxygen_bond_angstrom": 1.706, "share_of_its_oxygens_on_Si": 0.0, "share_of_its_oxygens_on_Hf": 0.43}}, "Si_O_Si_bridges": 45, "oxygens_on_one_Si": 6, "O_O_bonds": 0}, "structure_from_the_learned_potentials": {"cell_angstrom": [10.5, 10.5, 29.0], "elements": "O O O Si O O Si Si O O O O O O Si O O Si Si O O O Si O O Si Si Si Si O O O Si Si O O O O O O O O O Si O Si O O O O O O Si Si Si O Si O Si O Si O O Si O Si Si O O O O O O O Hf O O O Hf O O O Hf O O O O Hf Hf Hf O Hf Hf Hf O Hf Hf O Hf O Hf Hf O O O Hf Hf O O O O O Hf O O O Hf O O O Hf Hf O Hf O Hf Hf O O O O O O O O O Hf O O O O O O O In V O V O O O O In In O O In In O In O O O O O O", "tags": "0010101110110011100001100000111101010111100011001100110001111111000011002121222112111212221121211121112122122111121222122221211111122211222212121111111111111111111111", "positions_angstrom": [[1.993, 1.491, 8.712], [4.124, 2.274, 7.315], [10.31, 1.898, 11.123], [9.264, 4.665, 5.791], [8.936, 10.194, 10.613], [5.684, 2.677, 5.284], [5.339, 10.282, 9.331], [3.453, 4.537, 10.87], [8.734, 3.348, 9.618], [8.797, 4.752, 7.345], [4.95, 7.251, 12.451], [0.497, 5.808, 9.521], [2.145, 7.383, 7.775], [10.11, 0.345, 8.467], [6.18, 5.114, 10.177], [0.722, 9.923, 11.847], [3.291, 3.495, 9.661], [0.971, 0.713, 7.705], [4.201, 2.12, 5.709], [4.209, 0.537, 5.347], [8.827, 8.846, 5.8], [3.558, 1.328, 16.554], [8.462, 0.122, 9.118], [0.707, 1.694, 6.422], [6.186, 9.282, 5.78], [2.077, 8.446, 6.542], [9.853, 7.606, 6.11], [4.667, 9.713, 6.168], [6.61, 3.227, 12.274], [3.237, 1.29, 12.666], [7.292, 6.069, 10.86], [6.634, 4.836, 8.656], [0.854, 7.152, 8.74], [3.035, 2.665, 13.47], [7.365, 2.613, 7.414], [6.138, 3.601, 10.781], [4.688, 10.034, 7.756], [4.466, 0.806, 10.315], [2.847, 8.453, 11.517], [0.928, 8.416, 9.739], [5.799, 1.858, 12.579], [10.065, 7.369, 7.737], [2.804, 2.816, 5.136], [7.881, 3.848, 8.332], [6.836, 0.493, 9.635], [9.372, 3.218, 11.123], [1.689, 9.894, 7.147], [1.978, 3.761, 7.413], [3.587, 3.777, 12.331], [5.142, 8.82, 10.109], [3.549, 8.567, 5.867], [7.71, 10.076, 7.804], [4.649, 0.866, 11.951], [0.661, 5.736, 11.14], [2.926, 2.761, 8.282], [8.186, 3.61, 5.118], [1.425, 3.113, 6.028], [4.918, 9.856, 12.459], [9.929, 0.398, 11.721], [9.348, 0.622, 13.187], [4.46, 8.53, 11.607], [10.2, 4.533, 11.607], [8.206, 3.023, 12.219], [1.258, 8.511, 11.316], [9.304, 6.249, 5.374], [7.235, 2.443, 5.792], [7.643, 9.903, 6.193], [7.726, 0.898, 5.502], [0.451, 7.171, 11.892], [2.222, 5.459, 11.266], [0.268, 4.088, 5.457], [0.856, 7.983, 5.559], [8.308, 4.825, 23.83], [6.617, 6.466, 18.235], [1.764, 3.072, 23.454], [4.283, 9.9, 18.218], [8.306, 1.326, 23.826], [0.292, 10.073, 22.068], [9.679, 8.322, 22.355], [1.535, 7.799, 17.036], [9.455, 10.004, 18.252], [0.29, 3.074, 22.067], [0.175, 4.725, 18.289], [4.632, 5.556, 10.397], [9.411, 4.816, 20.152], [3.015, 10.08, 21.871], [1.66, 8.262, 19.825], [1.765, 10.073, 23.456], [1.765, 6.572, 23.45], [7.015, 6.573, 23.458], [1.552, 1.301, 20.033], [2.743, 2.944, 19.793], [4.431, 8.325, 22.352], [5.416, 4.839, 18.433], [3.059, 8.325, 23.822], [2.852, 10.143, 19.758], [0.191, 8.413, 18.438], [9.733, 1.571, 16.447], [7.012, 3.072, 23.455], [4.07, 3.102, 14.651], [7.914, 3.115, 19.739], [0.075, 1.265, 18.465], [0.616, 1.324, 23.882], [4.211, 4.84, 16.533], [3.059, 4.822, 23.82], [9.678, 1.323, 22.355], [2.91, 3.248, 16.43], [5.868, 8.327, 23.882], [5.541, 3.072, 22.064], [6.866, 1.342, 16.407], [9.695, 6.535, 18.19], [4.073, 3.112, 18.272], [5.455, 8.184, 18.497], [3.017, 6.575, 21.866], [9.388, 1.446, 20.167], [5.543, 6.575, 22.068], [4.426, 1.322, 22.355], [0.618, 4.826, 23.88], [4.073, 8.334, 15.634], [8.266, 10.074, 21.871], [7.014, 10.073, 23.454], [9.677, 4.824, 22.355], [8.309, 8.323, 23.828], [8.134, 6.538, 19.714], [0.618, 8.32, 23.881], [2.837, 6.599, 19.864], [2.851, 6.516, 16.246], [6.836, 4.792, 20.053], [6.993, 8.358, 13.998], [4.182, 8.296, 20.244], [6.926, 8.411, 19.774], [8.265, 6.573, 21.872], [0.293, 6.573, 22.06], [5.867, 4.823, 23.879], [1.438, 2.829, 18.029], [1.304, 9.972, 14.998], [4.43, 4.823, 22.35], [5.865, 1.323, 23.881], [3.012, 3.069, 21.867], [3.058, 1.325, 23.83], [4.158, 4.88, 20.175], [8.263, 3.077, 21.87], [9.471, 8.162, 20.204], [5.545, 10.074, 22.062], [5.31, 1.327, 17.862], [8.087, 2.509, 16.607], [3.992, 6.703, 18.194], [5.86, 8.084, 15.3], [4.065, 1.316, 20.199], [8.095, 3.493, 15.369], [1.529, 4.997, 16.77], [6.357, 4.588, 13.192], [4.627, 5.09, 14.175], [8.042, 10.151, 19.791], [6.444, 8.755, 16.755], [1.676, 2.658, 14.392], [0.173, 1.05, 14.65], [6.926, 6.783, 12.684], [2.857, 6.009, 14.401], [2.753, 9.899, 16.329], [5.912, 6.428, 15.351], [6.811, 3.464, 17.876], [6.847, 1.318, 19.365], [1.631, 4.941, 19.648], [9.294, 3.172, 18.183], [1.488, 10.224, 18.131]]}, "structure_after_r2SCAN": {"cell_angstrom": [10.5, 10.5, 29.0], "elements": "O O O Si O O Si Si O O O O O O Si O O Si Si O O O Si O O Si Si Si Si O O O Si Si O O O O O O O O O Si O Si O O O O O O Si Si Si O Si O Si O Si O O Si O Si Si O O O O O O O Hf O O O Hf O O O Hf O O O O Hf Hf Hf O Hf Hf Hf O Hf Hf O Hf O Hf Hf O O O Hf Hf O O O O O Hf O O O Hf O O O Hf Hf O Hf O Hf Hf O O O O O O O O O Hf O O O O O O O In V O V O O O O In In O O In In O In O O O O O O", "tags": "0010101110110011100001100000111101010111100011001100110001111111000011002121222112111212221121211121112122122111121222122221211111122211222212121111111111111111111111", "positions_angstrom": [[1.993, 1.491, 8.712], [4.124, 2.274, 7.315], [10.427, 1.853, 11.079], [9.264, 4.665, 5.791], [9.028, 10.166, 10.623], [5.684, 2.677, 5.284], [5.366, 10.205, 9.32], [3.492, 4.47, 10.896], [8.778, 3.316, 9.584], [8.797, 4.752, 7.345], [5.095, 7.191, 12.46], [0.526, 5.8, 9.52], [2.145, 7.383, 7.775], [10.11, 0.345, 8.467], [6.211, 5.063, 10.179], [0.844, 9.88, 11.847], [3.339, 3.455, 9.668], [0.971, 0.713, 7.705], [4.201, 2.12, 5.709], [4.209, 0.537, 5.347], [8.827, 8.846, 5.8], [3.859, 1.07, 16.556], [8.494, 0.058, 9.131], [0.707, 1.694, 6.422], [6.186, 9.282, 5.78], [2.077, 8.446, 6.542], [9.853, 7.606, 6.11], [4.667, 9.713, 6.168], [6.714, 3.112, 12.218], [3.309, 1.206, 12.623], [7.362, 6.006, 10.815], [6.622, 4.817, 8.647], [0.854, 7.152, 8.74], [3.166, 2.555, 13.471], [7.365, 2.613, 7.414], [6.205, 3.537, 10.752], [4.688, 10.034, 7.756], [4.497, 0.734, 10.291], [2.923, 8.318, 11.544], [0.965, 8.39, 9.762], [5.87, 1.768, 12.529], [10.065, 7.369, 7.737], [2.804, 2.816, 5.136], [7.881, 3.848, 8.332], [6.874, 0.357, 9.697], [9.447, 3.147, 11.067], [1.689, 9.894, 7.147], [1.978, 3.761, 7.413], [3.657, 3.707, 12.354], [5.163, 8.734, 10.083], [3.549, 8.567, 5.867], [7.71, 10.076, 7.804], [4.72, 0.776, 11.913], [0.69, 5.684, 11.132], [2.926, 2.761, 8.282], [8.186, 3.61, 5.118], [1.425, 3.113, 6.028], [4.989, 9.776, 12.435], [10.053, 0.362, 11.699], [9.515, 0.563, 13.191], [4.539, 8.437, 11.601], [10.214, 4.488, 11.585], [8.291, 2.848, 12.146], [1.339, 8.443, 11.331], [9.304, 6.249, 5.374], [7.235, 2.443, 5.792], [7.643, 9.903, 6.193], [7.726, 0.898, 5.502], [0.503, 7.116, 11.902], [2.238, 5.358, 11.28], [0.268, 4.088, 5.457], [0.856, 7.983, 5.559], [8.578, 4.505, 23.852], [6.89, 6.158, 18.261], [2.034, 2.752, 23.476], [4.561, 9.605, 18.256], [8.576, 1.006, 23.848], [0.562, 9.754, 22.091], [9.949, 8.003, 22.378], [1.78, 7.508, 17.054], [9.729, 9.688, 18.28], [0.56, 2.755, 22.089], [0.452, 4.399, 18.306], [4.673, 5.496, 10.457], [9.689, 4.485, 20.173], [3.285, 9.76, 21.893], [1.925, 7.939, 19.836], [2.035, 9.753, 23.479], [2.035, 6.252, 23.472], [7.285, 6.253, 23.48], [1.833, 0.982, 20.049], [3.009, 2.634, 19.815], [4.701, 8.005, 22.375], [5.692, 4.525, 18.459], [3.329, 8.005, 23.845], [3.124, 9.825, 19.78], [0.451, 8.093, 18.453], [10.009, 1.248, 16.474], [7.281, 2.753, 23.477], [4.264, 2.927, 14.617], [8.195, 2.803, 19.762], [0.348, 0.947, 18.474], [0.886, 1.004, 23.905], [4.484, 4.559, 16.553], [3.329, 4.503, 23.843], [9.948, 1.003, 22.377], [3.178, 2.972, 16.431], [6.138, 8.007, 23.905], [5.811, 2.752, 22.087], [7.142, 0.991, 16.466], [9.968, 6.211, 18.225], [4.343, 2.823, 18.308], [5.729, 7.875, 18.527], [3.287, 6.255, 21.889], [9.676, 1.141, 20.185], [5.813, 6.255, 22.09], [4.696, 1.003, 22.377], [0.888, 4.506, 23.902], [4.358, 8.09, 15.726], [8.536, 9.754, 21.894], [7.284, 9.754, 23.477], [9.947, 4.504, 22.378], [8.579, 8.003, 23.85], [8.408, 6.219, 19.732], [0.888, 8.001, 23.903], [3.109, 6.285, 19.896], [3.106, 6.25, 16.299], [7.112, 4.478, 20.073], [7.214, 8.217, 14.039], [4.454, 7.979, 20.271], [7.194, 8.083, 19.813], [8.535, 6.254, 21.894], [0.563, 6.253, 22.083], [6.136, 4.503, 23.902], [1.7, 2.528, 18.058], [1.574, 9.751, 14.999], [4.7, 4.503, 22.373], [6.135, 1.003, 23.903], [3.282, 2.749, 21.89], [3.327, 1.005, 23.853], [4.438, 4.579, 20.206], [8.533, 2.757, 21.893], [9.733, 7.849, 20.227], [5.815, 9.754, 22.084], [5.585, 1.029, 17.915], [8.361, 2.167, 16.619], [4.259, 6.405, 18.224], [6.14, 7.873, 15.366], [4.34, 1.002, 20.214], [8.349, 3.129, 15.363], [1.808, 4.708, 16.804], [6.541, 4.476, 13.151], [4.858, 4.918, 14.186], [8.31, 9.827, 19.814], [6.758, 8.486, 16.828], [1.867, 2.481, 14.477], [0.415, 0.801, 14.616], [7.073, 6.733, 12.634], [3.096, 5.823, 14.442], [3.026, 9.658, 16.33], [6.194, 6.216, 15.369], [7.075, 3.137, 17.897], [7.13, 1.013, 19.418], [1.906, 4.632, 19.665], [9.553, 2.861, 18.186], [1.768, 9.914, 18.142]]}, "run_times": ["melt and quench of 2 cells with the learned potential PET-MAD, 64 runs (166 atoms): 2,128 to 5,548 s each on 4 vCPUs (AMD EPYC, Intel Xeon).", "r²SCAN relaxation, 127 runs (166 atoms): 118 to 1,987 s each on 16 vCPUs (AMD EPYC, Intel Xeon).", "HSE06 single point, 4 runs (166 atoms): 522 to 996 s each on 16 vCPUs (AMD EPYC, Intel Xeon)."]}